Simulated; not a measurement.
{"title": "HF replacing H on (*Ge)₂(*SiH)GeH, with H₂O as the proton's relay, on Si₀.₅Ge₀.₅(100)-(2×1), with one H on each dimer atom", "sort": "exchange of an end group", "process": "chemical etching, by neutral molecules or atoms in a vacuum, with no ions, light or solvent", "equation": "(*Ge)₂(*SiH)GeH + HF(g) + H₂O(g) → (*Ge)₂(*SiH)GeF + H₂(g) + H₂O(g)", "notation": "A star marks an atom that is bound to the rest of the solid, a dot a dangling bond, and (g) one molecule or atom in the gas.", "surface": "Si₀.₅Ge₀.₅(100)-(2×1), with one H on each dimer atom.", "molecules": ["HF, hydrogen fluoride", "H₂O, water"], "series": [{"series": "A molecule breaks one of a surface atom's bonds (the proton's relay: H₂O; the surface: Si₀.₅Ge₀.₅(100)-(2×1), with one H on each dimer atom; the site: 1; the bond: to H; the atom's end groups: H; the atom's bonds to the solid: 3)", "what_changes": "the etchant", "here": "HF"}, {"series": "A molecule breaks one of a surface atom's bonds (the etchant: HF; the surface: Si₀.₅Ge₀.₅(100)-(2×1), with one H on each dimer atom; the site: 1; the bond: to H; the atom's end groups: H; the atom's bonds to the solid: 3)", "what_changes": "the proton's relay", "here": "H₂O"}, {"series": "A molecule breaks one of a surface atom's bonds (the etchant: HF; the proton's relay: H₂O; the atom's end groups: H; the atom's bonds to the solid: 3; the kind of bond: an end group's)", "what_changes": "the surface and its site", "here": "Si₀.₅Ge₀.₅(100)-(2×1), with one H on each dimer atom; site 1; (*Ge)₂(*SiH)GeH; bond to H"}], "method": {"slab": "The slab was cut from the bulk crystal, with 7 atomic layers and an H-capped back. The lowest 2 layers and their H are held. For this record DFT relaxed all but the 32 held atoms of the slab's 80 (Ge₂₈Si₂₈H₂₄), in a periodic cell of 11.07 by 11.07 Å at 90° (1.22 nm²) that is 25 Å high.", "dft": "Plane-wave PAW DFT, with a cutoff of 570 eV (around which the plane waves fade out), a 2×2 mesh of k-points shifted from Γ by 0.5 and 0.5 of a step, Gaussian smearing of 0.01 eV and a dipole correction. Each gas is one molecule in a box, at the same cutoff. Structures were converged on r²SCAN+rVV10's own forces, to 0.03 eV/Å unless a doubt says otherwise, by our optimiser, in which a learned potential only chooses the next point. Each energy is then a single point with a search for lower electronic states, magnetic ones included. The values in HSE06-D3(BJ), rev-vdW-DF2, RPBE and ωB97M-V are such single points on r²SCAN+rVV10's structures, and not those methods' own minima or saddles. RPBE has no dispersion term, so can put a state that dispersion binds, as it does a large adsorbed molecule, far too high.", "search": "Paths were searched with the potential PET-MAD (PET-MAD-S 1.6, learned from r²SCAN without spin), with D3(BJ) added. From 1 choice of reacting atoms it relaxed 179 poses with the bonds half made, tried to climb from 26 of them to saddles, and drove the bonds from 16 other starts, and found 39 paths, repeats included. 6 of the lowest paths were then tried in DFT. The record gives one that runs downhill from the gas if there is one, and otherwise the lowest, preferring those without side reactions. Each saddle has a negative curvature in DFT, and was followed down on both sides. A lower path, or another reaction altogether, may exist. Any barrier between the gas and the path's start wasn't searched for in DFT. Beside those counts, a second search from 40 new starts, with another learned potential, offered DFT two further paths. The lowest product was also sought by a second search, from new starts.", "clusters": "A value “on a cluster” is the slab's in ωB97M-V, plus the named method's less ωB97M-V's on H13FGe3OSi, which is cut from each structure around the reacting atoms, with H on its 8 cut bonds. A gas is its own cluster. Those runs are the DFT code's, all-electron and scalar-relativistic, with the functionals in x2c-TZVPPall with added diffuse functions, and with no counterpoise correction. CCSD(T) is on restricted Hartree–Fock orbitals, with a frozen core and frozen natural orbitals, in x2c-TZVPPall, and MP2 adds the step to x2c-QZVPPall with diffuse functions, without extrapolating. Whatever the cluster leaves out, such as most of a molecule's binding by dispersion, stays the hybrid's. As a test of the cut, the change from r²SCAN+rVV10 to ωB97M-V in the barrier differs by 0.05 eV between cluster and slab, or 4% of that value.", "zero_point_terms": "They are harmonic, from the vibrations of 11 atoms at and around the reacting bonds, with all the others held.", "warnings": "The optimiser's points go through the program's interface for dynamics, which can warn of a trajectory's energy whenever the search jumps to an unrelated structure. A real change of electronic state at a given structure shows against its single point, and is then listed as a doubt."}, "known_errors": ["Where 17 saddles from the same search were set against experiments, mostly for small molecules on silicon and metals, r²SCAN+rVV10's energy from the gas was off by 0.38 eV on average (70% of their mean size), and too low in 16. Against seven measured activation energies of eliminations from silanes, halodisilanes and germanes in the gas, r²SCAN+rVV10 with zero-point terms was off by 0.18 eV on average (8%), and missed our mark on the changes between like reactions (0.28 eV off, or about 100% of their mean size). On those molecules ωB97M-V (7%) and CCSD(T) (5%) met our marks. The highest step of one atom's removal didn't predict the measured activation energies of eight whole etches of Si and SiO₂, and missed our mark. Three of those, all by halogens or their atoms, had a stage for which no path to a stable product was found, and the other five were off by 0.8 eV on average (about 80%).", "In a random 44 steps with a whole barrier, a harder search from another seed moved that by a mean 0.04 eV (3%), and lowered no highest saddle by over 0.05 eV, but in two it found only a barrier 0.3 or 0.5 eV (5 or 48%) higher. Of eight with a partial or stray path, it lowered one by 1.05 eV (75% of those barriers' mean). Of 11 with no barrier, it gave a saddle in one. ", "Energies are electronic ones, extrapolated to no smearing, with no zero-point, thermal or entropy terms and no spin–orbit coupling. They hold for this slab and coverage, and the slab's size wasn't varied for this case."], "doubts": ["The alloy is one random arrangement, with each layer half Ge and every dimer Si–Ge, whereas Ge gathers at a real face."], "reacting_bonds": {"mechanism_searched": "The reacting Ge atom gains F, and the H atom from which it parts gains H. The proton goes by way of H₂O, which takes it and gives up one of its own.", "site_and_mechanism": "by a relay", "bonds_to_form": ["Ge52–F81", "O83–H82", "H76–H84"], "bonds_to_break": ["F81–H82", "O83–H84", "Ge52–H76"]}, "outcome": "One saddle was found on the path.", "values": [{"quantity": "barrier", "definition": "The energy of the saddle less that of the path's start.", "eV": {"r²SCAN+rVV10": 1.47, "CCSD(T) on a cluster": 1.98, "HSE06-D3(BJ)": 1.62, "rev-vdW-DF2": 1.29, "RPBE": 1.24, "ωB97M-V": 1.84}, "agreement": "The slab's 4 methods with dispersion span 0.55 eV, or 37% of r²SCAN+rVV10's value.", "zero_point_term_to_add_eV": {"r²SCAN+rVV10": -0.11}}, {"quantity": "saddle's energy from the gas", "definition": "The energy of the saddle less that of the reactants apart. It's negative where the saddle lies below the gas's level.", "eV": {"r²SCAN+rVV10": 0.66, "CCSD(T) on a cluster": 1.31, "HSE06-D3(BJ)": 0.94, "rev-vdW-DF2": 0.62, "RPBE": 1.28, "ωB97M-V": 1.1}, "agreement": "The slab's 4 methods with dispersion agree on the sign, and span 0.48 eV, or 73% of r²SCAN+rVV10's value. RPBE, without dispersion, has the same sign as r²SCAN+rVV10.", "zero_point_term_to_add_eV": {"r²SCAN+rVV10": 0.05}}, {"quantity": "reverse barrier", "definition": "The energy of the saddle less that of the path's end.", "eV": {"r²SCAN+rVV10": 1.54, "CCSD(T) on a cluster": 2.04, "HSE06-D3(BJ)": 1.62, "rev-vdW-DF2": 1.47, "RPBE": 1.58, "ωB97M-V": 1.91}, "agreement": "The slab's 4 methods with dispersion span 0.44 eV, or 29% of r²SCAN+rVV10's value.", "zero_point_term_to_add_eV": {"r²SCAN+rVV10": 0.05}}, {"quantity": "largest rise", "definition": "Each method's own largest rise from one state to a later one, between the reactants and the products, among the states that it calculated. In r²SCAN+rVV10 it's from the path's start to the saddle.", "eV": {"r²SCAN+rVV10": 1.47, "CCSD(T) on a cluster": 1.98, "HSE06-D3(BJ)": 1.62, "rev-vdW-DF2": 1.29, "RPBE": 1.28, "ωB97M-V": 1.84}, "agreement": "The slab's 4 methods with dispersion span 0.55 eV, or 37% of r²SCAN+rVV10's value.", "zero_point_term_to_add_eV": {"r²SCAN+rVV10": -0.11}}, {"quantity": "adsorption energy", "definition": "The energy of the path's start less that of the reactants apart. It's negative where the gas binds, before it reacts. Only places near the reacting sites were searched.", "eV": {"r²SCAN+rVV10": -0.8, "CCSD(T) on a cluster": -0.67, "HSE06-D3(BJ)": -0.68, "rev-vdW-DF2": -0.67, "RPBE": 0.04, "ωB97M-V": -0.74}, "agreement": "The slab's 4 methods with dispersion agree on the sign, and span 0.13 eV, or 16% of r²SCAN+rVV10's value. RPBE, without dispersion, has the opposite sign to r²SCAN+rVV10.", "zero_point_term_to_add_eV": {"r²SCAN+rVV10": 0.17}}, {"quantity": "reaction energy", "definition": "The energy of the products apart less that of the reactants apart. It's negative where the step releases energy. The surface after was relaxed from this path's end, and may not be in its lowest form.", "eV": {"r²SCAN+rVV10": -0.39, "CCSD(T) on a cluster": -0.21, "HSE06-D3(BJ)": -0.21, "rev-vdW-DF2": -0.4, "RPBE": -0.32, "ωB97M-V": -0.27}, "agreement": "The slab's 4 methods with dispersion agree on the sign, and span 0.19 eV, or 49% of r²SCAN+rVV10's value. RPBE, without dispersion, has the same sign as r²SCAN+rVV10.", "zero_point_term_to_add_eV": {"r²SCAN+rVV10": -0.12}}, {"quantity": "reaction energy before anything leaves", "definition": "The energy of the path's end less that of the reactants apart.", "eV": {"r²SCAN+rVV10": -0.88, "CCSD(T) on a cluster": -0.73, "HSE06-D3(BJ)": -0.68, "rev-vdW-DF2": -0.85, "RPBE": -0.3, "ωB97M-V": -0.81}, "agreement": "The slab's 4 methods with dispersion agree on the sign, and span 0.20 eV, or 23% of r²SCAN+rVV10's value. RPBE, without dispersion, has the same sign as r²SCAN+rVV10.", "zero_point_term_to_add_eV": {"r²SCAN+rVV10": 0.0}}, {"quantity": "desorption energy of what leaves", "definition": "The energy of the products apart less that of the path's end. It includes the surface's relaxation afterwards, and no barrier to it was searched for.", "eV": {"r²SCAN+rVV10": 0.5, "CCSD(T) on a cluster": 0.52, "HSE06-D3(BJ)": 0.47, "rev-vdW-DF2": 0.45, "RPBE": -0.01, "ωB97M-V": 0.54}, "agreement": "The slab's 4 methods with dispersion agree on the sign, and span 0.09 eV, or 18% of r²SCAN+rVV10's value.", "zero_point_term_to_add_eV": {"r²SCAN+rVV10": -0.13}}], "rate_constants": {"about": "log₁₀ of rates in s⁻¹ over one saddle at one site, by harmonic transition-state theory. Each takes its method's energies, and r²SCAN+rVV10's quantum vibrations of the atoms that the zero-point terms cover, with those under 50 cm⁻¹ raised to that. The spread is that of the methods with dispersion. It isn't the whole error, since tunnelling, other paths, anharmonic motion and the other atoms' entropy are left out. None is given where a barrier is too low for the theory, or from a molecule that the method binds by under 3kT. They haven't been checked against measurements, and aren't rates of growth or etching.", "tables": [{"of": "From the path's start over the saddle. The molecule can desorb instead, so this doesn't rank gases by how readily they react.", "rates": [{"celsius": 25, "log10_per_second": {"r²SCAN+rVV10": -10.4, "CCSD(T) on a cluster": -19.1, "HSE06-D3(BJ)": -13.0, "rev-vdW-DF2": -7.5, "RPBE": null, "ωB97M-V": -16.7}, "spread_in_decades": 11.6}, {"celsius": 250, "log10_per_second": {"r²SCAN+rVV10": -0.6, "CCSD(T) on a cluster": -5.5, "HSE06-D3(BJ)": -2.0, "rev-vdW-DF2": 1.1, "RPBE": null, "ωB97M-V": -4.2}, "spread_in_decades": 6.6}, {"celsius": 600, "log10_per_second": {"r²SCAN+rVV10": 4.7, "CCSD(T) on a cluster": 1.7, "HSE06-D3(BJ)": 3.8, "rev-vdW-DF2": 5.6, "RPBE": null, "ωB97M-V": 2.5}, "spread_in_decades": 3.9}]}, {"of": "Backwards from the path's end over the saddle. The molecule can desorb instead, so this doesn't rank gases by how readily they react.", "rates": [{"celsius": 25, "log10_per_second": {"r²SCAN+rVV10": -15.5, "CCSD(T) on a cluster": -23.9, "HSE06-D3(BJ)": -16.9, "rev-vdW-DF2": -14.3, "RPBE": null, "ωB97M-V": -21.7}, "spread_in_decades": 9.6}, {"celsius": 250, "log10_per_second": {"r²SCAN+rVV10": -4.6, "CCSD(T) on a cluster": -9.4, "HSE06-D3(BJ)": -5.3, "rev-vdW-DF2": -3.9, "RPBE": null, "ωB97M-V": -8.1}, "spread_in_decades": 5.5}, {"celsius": 600, "log10_per_second": {"r²SCAN+rVV10": 1.0, "CCSD(T) on a cluster": -1.8, "HSE06-D3(BJ)": 0.6, "rev-vdW-DF2": 1.5, "RPBE": null, "ωB97M-V": -1.1}, "spread_in_decades": 3.3}]}]}, "notes": ["A separate search over sites and conformers found no product of this equation alone that lies more than 0.05 eV below this path's."], "states": {"about": "All of these are r²SCAN+rVV10's, unless a key names another method. An atom's number is its place in the cell, and a bonded neighbour is any atom within about 1.3 times the sum of the covalent radii, which at a saddle can be a mere contact. Energies count from the surface before the step, with any arriving gas far away. An imaginary wavenumber is from DFT's curvature along a direction that the optimiser's model gave, so its size is a lower limit. Stiff vibrations are the harmonic ones above 1300 cm⁻¹, of the atoms around the reacting bonds alone. Bader's charges are left out where their basins were doubtful, and on a slab with covalent bonds between like atoms, where their signs can mislead. Löwdin's are on another scale, and are too positive by the electrons that their orbitals miss, as their mean shows. A slab's gap and edges are those of the whole thin slab at its k-points, surface states and underside included, so they aren't the material's own. Those points omit Γ, so they can overstate even the slab's gap, and serve only to compare states. Where a molecule has no bound empty level, its LUMO is a state of its box. The dipole is the whole cell's, and is positive where its positive end is on top.", "in_order": [{"state": "the surface before the step", "is": "a minimum", "lengths_Å": {"Ge52–H76": 1.54}, "stiff_vibrations_per_cm": [2055, 2160], "bonded_neighbours_Å": {"Ge52": "H76 1.54, Ge44 2.44, Ge45 2.45, Si49 2.45", "H76": "Ge52 1.54"}, "loewdin_charges_e": {"Ge52": 0.08, "H76": -0.02, "mean of all atoms": 0.03}, "gap_eV": {"r²SCAN+rVV10": 1.68, "HSE06-D3(BJ)": 2.07}, "band_edges_from_the_vacuum_eV": {"r²SCAN+rVV10": {"highest_filled": -5.06, "lowest_empty": -3.38}, "HSE06-D3(BJ)": {"highest_filled": -5.27, "lowest_empty": -3.2}}, "dipole_e_Å": 0.01}, {"state": "the first arriving gas", "is": "a molecule of HF", "lengths_Å": {"F81–H82": 0.92}, "stiff_vibrations_per_cm": [4095], "bonded_neighbours_Å": {"F81": "H82 0.92", "H82": "F81 0.92"}, "loewdin_charges_e": {"F81": -0.46, "H82": 0.53, "mean of all atoms": 0.04}, "homo_lumo_gap_eV": {"r²SCAN+rVV10": 9.73, "HSE06-D3(BJ)": 10.74}}, {"state": "the second arriving gas", "is": "a molecule of H₂O", "lengths_Å": {"O83–H84": 0.96}, "stiff_vibrations_per_cm": [1643, 3811, 3912], "bonded_neighbours_Å": {"O83": "H84 0.96, H85 0.96", "H84": "O83 0.96"}, "loewdin_charges_e": {"O83": -0.73, "H84": 0.43, "mean of all atoms": 0.04}, "homo_lumo_gap_eV": {"r²SCAN+rVV10": 7.22, "HSE06-D3(BJ)": 7.97}}, {"state": "the path's start", "is": "a minimum", "energy_eV": -0.8, "lengths_Å": {"Ge52–F81": 2.87, "O83–H82": 1.53, "H76–H84": 2.93, "F81–H82": 0.97, "O83–H84": 0.97, "Ge52–H76": 1.54}, "stiff_vibrations_per_cm": [1631, 2065, 2155, 3009, 3668, 3738], "bonded_neighbours_Å": {"Ge52": "H76 1.54, Si49 2.44, Ge44 2.44, Ge45 2.45", "H76": "Ge52 1.54", "F81": "H82 0.97", "H82": "F81 0.97", "O83": "H84 0.97, H85 0.97", "H84": "O83 0.97"}, "loewdin_charges_e": {"Ge52": 0.11, "H76": -0.02, "F81": -0.48, "H82": 0.45, "O83": -0.64, "H84": 0.42, "mean of all atoms": 0.03}, "gap_eV": {"r²SCAN+rVV10": 1.67, "HSE06-D3(BJ)": 2.07}, "dipole_e_Å": 0.04}, {"state": "the saddle", "is": "a saddle", "energy_eV": 0.66, "lengths_Å": {"Ge52–F81": 2.05, "O83–H82": 1.02, "H76–H84": 0.93, "F81–H82": 1.47, "O83–H84": 1.34, "Ge52–H76": 1.8}, "angles_deg": {"H82–F81–Ge52": 109, "H76–Ge52–F81": 79, "F81–H82–O83": 151, "H84–O83–H82": 86, "O83–H84–H76": 167, "Ge52–H76–H84": 119}, "imaginary_wavenumber_per_cm": 576, "stiff_vibrations_per_cm": [1480, 1613, 1986, 2145, 2821, 3772], "bonded_neighbours_Å": {"Ge52": "H76 1.80, F81 2.05, Ge45 2.43, Ge44 2.44, Si49 2.56", "H76": "H84 0.93, Ge52 1.80", "F81": "Ge52 2.05", "H82": "O83 1.02", "O83": "H85 0.97, H82 1.02", "H84": "H76 0.93"}, "loewdin_charges_e": {"Ge52": 0.42, "H76": -0.09, "F81": -0.56, "H82": 0.42, "O83": -0.6, "H84": 0.25, "mean of all atoms": 0.03}, "gap_eV": {"r²SCAN+rVV10": 1.66, "HSE06-D3(BJ)": 2.06}, "dipole_e_Å": 0.04}, {"state": "the path's end", "is": "a minimum", "energy_eV": -0.88, "lengths_Å": {"Ge52–F81": 1.79, "O83–H82": 0.97, "H76–H84": 0.74, "F81–H82": 1.85, "O83–H84": 3.94, "Ge52–H76": 4.11}, "stiff_vibrations_per_cm": [1645, 2173, 3654, 3854, 4401], "bonded_neighbours_Å": {"Ge52": "F81 1.79, Ge44 2.44, Ge45 2.44, Si49 2.46", "H76": "H84 0.74", "F81": "Ge52 1.79", "H82": "O83 0.97", "O83": "H85 0.96, H82 0.97", "H84": "H76 0.74"}, "loewdin_charges_e": {"Ge52": 0.53, "H76": 0.03, "F81": -0.49, "H82": 0.41, "O83": -0.73, "H84": 0.04, "mean of all atoms": 0.03}, "gap_eV": {"r²SCAN+rVV10": 1.63, "HSE06-D3(BJ)": 2.03}, "dipole_e_Å": -0.03}, {"state": "the surface after the step", "is": "a minimum", "lengths_Å": {"Ge52–F81": 1.76}, "stiff_vibrations_per_cm": [2170], "bonded_neighbours_Å": {"Ge52": "F81 1.76, Ge44 2.44, Ge45 2.45, Si49 2.46", "F81": "Ge52 1.76"}, "loewdin_charges_e": {"Ge52": 0.58, "F81": -0.49, "mean of all atoms": 0.03}, "gap_eV": {"r²SCAN+rVV10": 1.64, "HSE06-D3(BJ)": 2.04}, "band_edges_from_the_vacuum_eV": {"r²SCAN+rVV10": {"highest_filled": -5.37, "lowest_empty": -3.73}, "HSE06-D3(BJ)": {"highest_filled": -5.6, "lowest_empty": -3.56}}, "dipole_e_Å": -0.21}, {"state": "the first leaving gas", "is": "a molecule of H₂", "lengths_Å": {"H76–H84": 0.74}, "stiff_vibrations_per_cm": [4434], "bonded_neighbours_Å": {"H76": "H84 0.74", "H84": "H76 0.74"}, "loewdin_charges_e": {"H76": 0.04, "H84": 0.04, "mean of all atoms": 0.04}, "homo_lumo_gap_eV": {"r²SCAN+rVV10": 10.91, "HSE06-D3(BJ)": 11.49}}, {"state": "the second leaving gas", "is": "a molecule of H₂O", "lengths_Å": {"O83–H82": 0.96}, "stiff_vibrations_per_cm": [1642, 3810, 3914], "bonded_neighbours_Å": {"H82": "O83 0.96", "O83": "H85 0.96, H82 0.96"}, "loewdin_charges_e": {"H82": 0.43, "O83": -0.73, "mean of all atoms": 0.04}, "homo_lumo_gap_eV": {"r²SCAN+rVV10": 7.22, "HSE06-D3(BJ)": 7.97}}]}, "structures": {"about": "Positions in Å of the reacting groups and the atoms that hold them, with the vacuum along +z. The minima and saddles are r²SCAN+rVV10's. The slab is periodic in its plane, so two bonded atoms may be printed a cell apart.", "the path's start": "Ge44 6.83 1.46 13.95; Ge45 9.60 4.23 13.86; Si49 6.02 5.13 15.09; Ge52 7.72 3.38 15.18; H76 8.07 3.14 16.65; F81 9.60 1.28 15.70; H82 10.17 1.87 16.23; O83 11.08 2.81 17.01; H84 10.92 3.75 16.80; H85 12.02 2.66 16.84", "the saddle": "Ge44 6.80 1.39 13.91; Ge45 9.66 4.27 13.80; Si49 6.10 5.04 15.12; Ge52 7.89 3.22 15.09; H76 8.05 3.67 16.82; F81 9.21 1.78 15.75; H82 9.89 2.27 16.95; O83 9.96 2.91 17.74; H84 8.83 3.46 17.27; H85 10.67 3.54 17.53", "the path's end": "Ge44 6.82 1.40 13.92; Ge45 9.67 4.26 13.85; Si49 6.03 5.11 15.11; Ge52 7.75 3.35 15.05; H76 8.44 5.85 18.24; F81 8.25 2.95 16.73; H82 10.09 2.77 16.71; O83 11.00 2.78 16.38; H84 8.33 5.13 18.07; H85 11.51 2.30 17.04"}, "run_times": ["search for the step's paths with the learned potential PET-MAD and D3(BJ) (85 atoms): 1,696 s on 16 vCPUs (Intel Xeon).", "starts for a second search with the learned potential PET-MAD and D3(BJ) (85 atoms): 273 s on 8 vCPUs (AMD EPYC).", "searches for saddles and their ends with a learned potential, and not DFT (85 atoms): 55 s on one shared H100.", "single points on a second search's paths with the learned potential PET-MAD and D3(BJ) (85 atoms): 62 s on 4 vCPUs (AMD EPYC).", "r²SCAN+rVV10 relaxation, with the learned potential PET-MAD choosing the steps, 9 runs (80 to 85 atoms): 38 to 77 s each on 16 vCPUs (AMD EPYC).", "r²SCAN+rVV10 single point, with a search for lower electronic states, 12 runs (80 to 85 atoms): 69 to 117 s each on 16 vCPUs (AMD EPYC).", "r²SCAN+rVV10 relaxation of a molecule in the DFT code, with the learned potential PET-MAD choosing the steps, 4 runs (2 to 3 atoms): 11 to 16 s each on 8 vCPUs (AMD EPYC).", "r²SCAN+rVV10 single point of a molecule in the DFT code, with a search for lower electronic states, 4 runs (2 to 3 atoms): 12 to 17 s each on 8 vCPUs (AMD EPYC).", "r²SCAN+rVV10 search for saddles and their ends in the DFT code, with the learned potential PET-MAD choosing the steps (85 atoms): 1,032 s on 16 vCPUs (AMD EPYC).", "search for the lowest product with the learned potential PET-MAD and D3(BJ), 2 runs (82 to 85 atoms): 52 to 73 s each on 16 vCPUs (Intel Xeon).", "first guesses at the step's saddles with the learned potential PET-MAD and D3(BJ) (82 atoms): 152 s on 16 vCPUs (Intel Xeon).", "relaxations with a learned potential, and not DFT (80 atoms): 21 s on one shared H100.", "checks of the proposed structures with the learned potential PET-MAD and D3(BJ) (82 atoms): 19 s on 8 vCPUs (AMD EPYC).", "rev-vdW-DF2 single point of a molecule in the DFT code, with a search for lower electronic states, 4 runs (2 to 3 atoms): 8 to 13 s each on 8 vCPUs (AMD EPYC).", "RPBE single point of a molecule in the DFT code, with a search for lower electronic states, 4 runs (2 to 3 atoms): 5 to 6 s each on 8 vCPUs (AMD EPYC).", "HSE06-D3(BJ) single point of a molecule in the DFT code, with a search for lower electronic states, 4 runs (2 to 3 atoms): 9 to 12 s each on 8 vCPUs (AMD EPYC).", "ωB97M-V single point of a molecule in the DFT code, with a search for lower electronic states, 4 runs (2 to 3 atoms): 30 to 32 s each on 8 vCPUs (AMD EPYC).", "rev-vdW-DF2 single point, with a search for lower electronic states (80 atoms): 45 s on 16 vCPUs (AMD EPYC).", "RPBE single point, with a search for lower electronic states (80 atoms): 48 s on 16 vCPUs (AMD EPYC).", "HSE06-D3(BJ) single point, with a search for lower electronic states (80 atoms): 22 s on one H200.", "ωB97M-V single point, with a search for lower electronic states (80 atoms): 58 s on one H100.", "rev-vdW-DF2 single points on 4 structures in the DFT code, with a search for lower electronic states (85 atoms): 194 s on 16 vCPUs (AMD EPYC).", "RPBE single points on 4 structures in the DFT code, with a search for lower electronic states (85 atoms): 198 s on 16 vCPUs (AMD EPYC).", "HSE06-D3(BJ) single points on 4 structures in the DFT code, with a search for lower electronic states (85 atoms): 79 s on one H200.", "ωB97M-V single points on 4 structures in the DFT code, with a search for lower electronic states (85 atoms): 206 s on one H200.", "r²SCAN+rVV10 force constants by finite differences in the DFT code, 5 runs (80 to 85 atoms): 270 to 757 s each on 16 vCPUs (AMD EPYC).", "r²SCAN+rVV10 force constants by finite differences in the DFT code, 4 runs (2 to 3 atoms): 20 to 37 s each on 8 vCPUs (AMD EPYC).", "single points of a molecule or a capped cluster in HSE06-D3(BJ), ωB97M-V, r²SCAN+rVV10, in a triple-zeta basis, in the DFT code, 9 runs (2 to 19 atoms): 3 to 14 s each on 8 vCPUs (AMD EPYC).", "CCSD(T) of a molecule or a capped cluster in a triple-zeta basis, with MP2 in a quadruple-zeta one, in the DFT code, 5 runs (14 to 19 atoms): 32 to 57 s each on 16 vCPUs (AMD EPYC).", "CCSD(T) of a molecule or a capped cluster in a triple-zeta basis, with MP2 in a quadruple-zeta one, in the DFT code, 4 runs (2 to 3 atoms): 3 to 4 s each on 8 vCPUs (AMD EPYC)."]}